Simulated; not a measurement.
{"formula": "C17H13NO3", "space_group": "P-1", "property": "band gap", "method": {"name": "HSE06, without phonons or spin–orbit coupling, but for the values that name the coupling", "program": "dft", "known_error": ""}, "notes": ["Coordinates of k are in the reciprocal axes of the conventional cell."], "values": {"band_gap_eV": 2.48, "gap_type": "indirect", "valence_top_at": "Γ", "conduction_bottom_at": "zone-boundary point k = (0, 0.5, 0)", "least_direct_gap_eV": 2.51, "least_direct_gap_at": "zone-boundary point k = (0, 0.5, 0)", "band_gap_with_spin_orbit_eV": 2.48}, "structure": {"cell": {"a": 8.723, "b": 9.294, "c": 9.726, "alpha": 63.16, "beta": 66.57, "gamma": 72.13}, "sites": [["C", "2i", 0.0046, 0.2694, 0.1647], ["C", "2i", 0.0291, 0.6445, 0.2882], ["C", "2i", 0.0201, 0.1539, 0.1052], ["C", "2i", 0.0657, 0.2607, 0.6245], ["C", "2i", 0.1207, 0.4738, 0.1722], ["C", "2i", 0.1408, 0.3506, 0.1121], ["C", "2i", 0.1709, 0.1185, 0.9931], ["C", "2i", 0.2042, 0.6659, 0.1877], ["C", "2i", 0.2348, 0.2655, 0.5169], ["C", "2i", 0.2676, 0.9345, 0.3947], ["C", "2i", 0.293, 0.3129, 1.0017], ["C", "2i", 0.304, 0.154, 0.4361], ["C", "2i", 0.3071, 0.1973, 0.9423], ["C", "2i", 0.3327, 0.3811, 0.48], ["C", "2i", 0.4617, 0.1655, 0.3183], ["C", "2i", 0.4475, 0.7162, 0.7173], ["C", "2i", 0.4901, 0.39, 0.3646], ["H", "2i", 0.0006, 0.1707, 0.6381], ["H", "2i", 0.085, 0.9101, 0.852], ["H", "2i", 0.1112, 0.7012, 0.7482], ["H", "2i", 0.174, 0.8533, 0.4523], ["H", "2i", 0.1831, 0.0271, 0.9479], ["H", "2i", 0.279, 0.4655, 0.5416], ["H", "2i", 0.2763, 1.0015, 0.2671], ["H", "2i", 0.3278, 0.7054, 0.8126], ["H", "2i", 0.3898, 0.8628, 0.4079], ["H", "2i", 0.4002, 0.372, 0.9642], ["H", "2i", 0.4262, 0.1679, 0.8582], ["H", "2i", 0.4375, 0.5182, 0.6649], ["H", "2i", 0.4875, 0.9147, 0.7479], ["O", "2i", 0.2077, 0.0429, 0.479], ["O", "2i", 0.2567, 0.5524, 0.1146], ["O", "2i", 0.2967, 0.7544, 0.1615], ["N", "2i", 0.0127, 0.4785, 0.7273]], "relaxed_in": "r²SCAN+rVV10", "starting_structure": "a measured one from the Crystallography Open Database"}, "ground_state": {"method": "r²SCAN+rVV10", "program": "dft", "energy_above_hull_meV_per_atom": 229, "band_gap_eV": 1.89, "magnetic_order": "none"}, "notes_on_the_results": {"notes": ["Spin–orbit coupling doesn't change the gap in r²SCAN on this structure, and so is taken not to change HSE06's.", "The remaining notes are on the crystal's structure and ground state.", "Its volume ends 8% smaller than in the measured structure from which it began. The calculation leaves out thermal and zero-point expansion."]}, "run_times": {"this_property": ["HSE06 single point with band energies (68 atoms, 18 k-points, bands at 9 k-points): 83 s on 32 vCPUs (Intel Xeon).", "r²SCAN single point, 2 runs (68 atoms): 23 s (3×3×3 k-mesh) and 24 s (64 k-points) on 16 vCPUs (Intel Xeon).", "r²SCAN single point with band energies, 3 runs (68 atoms, 3×3×3 k-mesh): from 10 s (bands at 15 k-points) to 32 s (bands at 97 k-points) on 16 vCPUs, summing to 57 s.", "r²SCAN+SOC single point with band energies (68 atoms, 3×3×3 k-mesh, with a search for the band edges over many further k-points): 22 s on 16 vCPUs (AMD EPYC).", "Together these used 78 vCPU-minutes.", "Of these, the runs added for a study of the band edges with spin–orbit coupling (methods run: r²SCAN, r²SCAN+SOC) used 34 vCPU-minutes.", "A calculation may also rest on runs that weren't added for it."]}}